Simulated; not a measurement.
{"material": "amorphous SiO₂/largely crystalline HfO₂ with an oxide layer of 75% Li and 25% W", "family": "dipole layers between amorphous silica and largely crystalline hafnia", "design": {"dopant": "Li", "codopant": "W", "share": 25}, "added_cations_1e14_per_cm2": {"Li": 5.44, "W": 1.81}, "method": "Learned potentials made this structure. NEP89 quenched the two films, and PET-MAD relaxed them, and then, with every mass set to 25 u, melted the middle of the stack at 5000 K, held it at 3200 K for 4.5 ps, cooled it to 1400 K in 9 ps and then to 100 K, and relaxed it. r²SCAN at 500 eV (PAW, Γ point, dipole correction) then relaxed it for up to 12 steps, towards 0.12 eV/Å. Atoms tagged 0 stayed where the potentials put them, and those tagged 2 moved as one body. The undoped stacks' and crystalline oxides' values were calculated beforehand in the DFT code, with the same PAW files. A threshold shift is the vacuum step of a blank, which is the same stack with a layer of HfO₂, less this stack's.", "check_against_measurements": "This method missed its check: for six elements, differences between mean shifts were 0.32 V off, where 0.25 was allowed and predicting no change gives 0.44. That supports a large change's direction, and not its size. The other quantities are unchecked. No measured shift was compared for Li. No measured shift was compared for W.", "limits": "There is no silicon channel, gate metal or fixed charge, and the layer was put at the interface by hand. The potentials have no explicit long-range electrostatics. PET-MAD's energies favour large dipoles more than r²SCAN's do, so it probably exaggerates differences between layers. The slab's free faces can set its gap. The melt's height is fixed by an assumed volume for each oxide, which the added thickness mostly repeats.", "note": "This is one small glass. Its step scatters from glass to glass by 0.6 to 1.2 V, depending on the layer, so only the mean of many is a prediction. A state's shares are as the DFT code divides it among the atoms, and another division would give other shares.", "zero_of_the_shifts": "The blank only adds HfO₂ to HfO₂, which should shift nothing, yet its vacuum step lies 0.26 ± 0.05 V from that of the stack with no layer, for an unknown cause. So the zero of these shifts is unsure by about that much, and those from the blank were mostly more negative than the measured ones.", "threshold_shift_of_all_cells_V": {"mean": -0.741, "standard_error": 0.079, "cells": 127, "mean_from_the_stack_with_no_layer": -0.474}, "r2SCAN": {"vacuum_step_hafnia_less_silica_eV": -0.858, "slab_gap_eV": 3.49, "highest_filled_state_shares": {"O": 0.93, "Si": 0.05, "Hf": 0.0, "Li": 0.02, "W": 0.0}, "lowest_empty_state_shares": {"O": 0.38, "Si": 0.0, "Hf": 0.11, "Li": 0.01, "W": 0.5}, "threshold_shift_V": -0.432, "largest_force_left_eV_per_angstrom": 0.482, "dopants": {"Li": {"effective_coordination_number": 3.0, "oxygen_bond_angstrom": 1.924, "share_of_its_oxygens_on_Si": 0.24, "share_of_its_oxygens_on_Hf": 0.71}, "W": {"effective_coordination_number": 4.45, "oxygen_bond_angstrom": 1.826, "share_of_its_oxygens_on_Si": 0.0, "share_of_its_oxygens_on_Hf": 0.78}}, "Si_O_Si_bridges": 45, "oxygens_on_one_Si": 6, "O_O_bonds": 0}, "structure_from_the_learned_potentials": {"cell_angstrom": [10.5, 10.5, 28.0], "elements": "O O O Si O Si Si Si Si O O O Si O O Si O O Si O Si O O Si O Si O Si O Si O O O O O Si O O Si O Si O O O O O O Si O O O O O O O Si O Si Si Si Si O Si O O O O O Si O O O O Hf O Hf Hf O O O O O O O O O Hf Hf O O O Hf O Hf O O O O Hf O Hf O O O Hf O Hf Hf O O O O Hf Hf Hf O Hf Hf O Hf O O O Hf Hf Hf O O O Hf O Hf O O O O O O O O Hf O O O Li O O Li O Li O O W Li Li O W O Li O O", "tags": "10100111100101111100001100001000111111010101001000010001111010110101010022122122122221112121112222212211211121221221111211112212122111212111122211111111111111111", "positions_angstrom": [[2.677, 5.073, 10.13], [8.64, 5.703, 7.382], [2.126, 9.789, 9.042], [5.654, 4.928, 6.572], [6.681, 10.021, 8.682], [5.998, 0.95, 8.956], [0.92, 4.436, 13.008], [2.631, 6.303, 11.234], [1.486, 4.753, 9.028], [6.353, 4.644, 8.019], [8.553, 8.902, 7.264], [9.751, 1.722, 10.718], [1.719, 0.686, 8.363], [0.083, 9.974, 12.063], [5.506, 4.173, 10.712], [9.524, 0.16, 11.138], [4.614, 0.789, 9.808], [9.19, 9.953, 9.689], [2.967, 1.622, 5.794], [2.766, 3.223, 5.483], [8.082, 9.222, 8.761], [2.188, 3.916, 7.852], [7.856, 7.764, 9.553], [0.552, 2.584, 10.523], [8.873, 7.211, 5.235], [7.969, 4.474, 8.229], [9.904, 9.843, 5.223], [2.728, 4.519, 6.437], [9.967, 4.98, 13.351], [0.227, 0.651, 5.764], [0.451, 7.987, 6.605], [4.494, 1.259, 5.301], [7.56, 3.136, 12.034], [8.122, 0.391, 11.996], [8.136, 4.421, 9.804], [2.792, 8.347, 9.202], [1.576, 1.715, 9.613], [6.3, 8.208, 11.549], [8.563, 2.838, 5.841], [3.24, 1.635, 11.89], [8.208, 5.837, 5.811], [7.022, 1.725, 9.936], [2.876, 1.287, 7.388], [5.753, 1.102, 12.176], [8.455, 3.114, 7.455], [5.592, 3.574, 5.707], [1.081, 3.153, 11.96], [9.53, 8.482, 6.051], [0.432, 0.506, 7.38], [6.58, 5.996, 5.764], [1.726, 0.815, 5.102], [1.964, 7.573, 10.425], [4.114, 5.325, 6.698], [0.811, 6.047, 8.391], [7.326, 1.817, 5.426], [7.652, 7.392, 11.12], [4.099, 9.594, 11.863], [4.396, 0.637, 11.433], [4.731, 8.233, 11.248], [1.43, 6.865, 7.139], [7.146, 1.638, 11.57], [1.761, 5.754, 5.988], [7.015, 4.346, 11.023], [0.286, 3.939, 9.688], [8.563, 4.352, 5.156], [4.03, 6.868, 11.818], [5.712, 1.647, 7.54], [4.346, 8.296, 9.658], [5.797, 2.002, 5.969], [8.862, 7.695, 12.128], [2.737, 7.598, 7.769], [9.898, 2.016, 5.46], [8.192, 3.2, 21.085], [9.666, 10.199, 22.469], [6.854, 6.452, 17.126], [9.668, 3.199, 22.469], [1.829, 8.449, 21.366], [6.866, 8.355, 19.274], [0.462, 4.947, 22.837], [2.942, 6.699, 21.082], [9.441, 3.096, 17.355], [5.663, 6.701, 20.888], [8.521, 1.45, 22.898], [3.27, 4.949, 22.896], [8.19, 6.702, 21.085], [9.377, 0.292, 18.324], [0.454, 3.41, 18.679], [3.018, 5.43, 17.536], [0.461, 8.45, 22.84], [1.351, 6.442, 17.062], [5.662, 10.199, 20.888], [0.751, 10.227, 18.463], [0.961, 1.254, 16.829], [0.323, 6.808, 18.722], [0.416, 3.198, 20.881], [5.71, 1.449, 22.844], [2.944, 3.199, 21.081], [8.522, 8.451, 22.898], [4.416, 3.198, 22.472], [6.54, 3.53, 16.846], [7.079, 1.45, 21.373], [3.269, 1.45, 22.895], [4.018, 5.141, 15.875], [9.532, 10.478, 14.85], [7.081, 4.95, 21.371], [9.654, 5.144, 18.739], [5.729, 6.595, 18.797], [5.487, 4.148, 15.153], [0.413, 10.198, 20.882], [7.041, 4.853, 19.178], [0.414, 6.7, 20.883], [8.522, 4.952, 22.897], [8.037, 7.916, 16.51], [7.077, 8.451, 21.375], [1.831, 4.948, 21.366], [4.587, 3.093, 13.811], [8.284, 4.735, 17.31], [2.851, 2.193, 13.794], [9.08, 5.961, 15.856], [4.413, 10.199, 22.472], [1.519, 8.461, 19.23], [9.438, 8.021, 17.964], [4.052, 7.18, 18.005], [8.422, 6.206, 13.757], [1.83, 1.45, 21.365], [9.666, 6.7, 22.469], [6.844, 5.205, 14.29], [5.711, 4.948, 22.842], [7.992, 7.988, 14.561], [4.414, 6.698, 22.472], [5.665, 3.198, 20.887], [7.551, 10.198, 18.678], [4.537, 4.829, 18.792], [1.911, 0.339, 14.172], [3.268, 8.449, 22.894], [4.143, 2.129, 18.376], [0.461, 1.45, 22.837], [6.889, 1.504, 19.212], [1.65, 5.065, 19.271], [1.431, 1.563, 19.232], [5.75, 3.19, 18.772], [2.941, 10.2, 21.082], [8.19, 10.2, 21.085], [5.709, 8.449, 22.847], [3.942, 3.449, 10.586], [1.703, 5.761, 12.418], [1.722, 3.776, 14.238], [3.226, 8.7, 18.343], [0.536, 8.06, 14.08], [9.563, 1.36, 16.561], [2.067, 3.48, 17.402], [3.56, 1.705, 15.707], [2.742, 1.614, 17.28], [0.246, 8.158, 12.101], [0.494, 6.537, 15.442], [0.895, 9.271, 16.482], [0.624, 9.713, 14.776], [2.874, 10.388, 17.835], [8.413, 9.464, 13.426], [7.39, 5.841, 11.689], [7.159, 9.666, 16.873]]}, "structure_after_r2SCAN": {"cell_angstrom": [10.5, 10.5, 28.0], "elements": "O O O Si O Si Si Si Si O O O Si O O Si O O Si O Si O O Si O Si O Si O Si O O O O O Si O O Si O Si O O O O O O Si O O O O O O O Si O Si Si Si Si O Si O O O O O Si O O O O Hf O Hf Hf O O O O O O O O O Hf Hf O O O Hf O Hf O O O O Hf O Hf O O O Hf O Hf Hf O O O O Hf Hf Hf O Hf Hf O Hf O O O Hf Hf Hf O O O Hf O Hf O O O O O O O O Hf O O O Li O O Li O Li O O W Li Li O W O Li O O", "tags": "10100111100101111100001100001000111111010101001000010001111010110101010022122122122221112121112222212211211121221221111211112212122111212111122211111111111111111", "positions_angstrom": [[2.632, 5.134, 10.183], [8.64, 5.703, 7.382], [2.116, 9.796, 9.032], [5.654, 4.928, 6.572], [6.681, 10.021, 8.682], [5.964, 0.941, 8.956], [0.636, 4.601, 12.962], [2.506, 6.375, 11.246], [1.508, 4.761, 9.039], [6.353, 4.644, 8.019], [8.553, 8.902, 7.264], [9.748, 1.752, 10.791], [1.719, 0.686, 8.363], [-0.088, 10.018, 12.207], [5.508, 4.19, 10.588], [9.432, 0.206, 11.18], [4.594, 0.727, 9.816], [9.164, 9.957, 9.738], [2.967, 1.622, 5.794], [2.766, 3.223, 5.483], [8.082, 9.222, 8.761], [2.188, 3.916, 7.852], [7.819, 7.769, 9.52], [0.555, 2.595, 10.537], [8.873, 7.211, 5.235], [7.969, 4.474, 8.229], [9.904, 9.843, 5.223], [2.728, 4.519, 6.437], [9.645, 5.089, 13.132], [0.227, 0.651, 5.764], [0.451, 7.987, 6.605], [4.494, 1.259, 5.301], [7.502, 3.196, 12.023], [7.999, 0.452, 11.973], [8.168, 4.438, 9.802], [2.763, 8.354, 9.192], [1.528, 1.693, 9.618], [6.221, 8.248, 11.523], [8.563, 2.838, 5.841], [3.117, 1.653, 11.863], [8.208, 5.837, 5.811], [6.969, 1.751, 9.928], [2.876, 1.287, 7.388], [5.627, 1.265, 12.186], [8.455, 3.114, 7.455], [5.592, 3.574, 5.707], [1.041, 3.226, 12.003], [9.53, 8.482, 6.051], [0.432, 0.506, 7.38], [6.58, 5.996, 5.764], [1.726, 0.815, 5.102], [1.886, 7.636, 10.4], [4.114, 5.325, 6.698], [0.811, 6.047, 8.391], [7.326, 1.817, 5.426], [7.568, 7.436, 11.081], [4.046, 9.645, 11.912], [4.305, 0.686, 11.432], [4.643, 8.273, 11.284], [1.43, 6.865, 7.139], [7.043, 1.717, 11.557], [1.761, 5.754, 5.988], [6.994, 4.389, 10.969], [0.304, 3.944, 9.701], [8.563, 4.352, 5.156], [3.893, 6.937, 11.875], [5.712, 1.647, 7.54], [4.297, 8.309, 9.69], [5.797, 2.002, 5.969], [8.75, 7.768, 12.107], [2.737, 7.598, 7.769], [9.898, 2.016, 5.46], [7.935, 3.795, 20.957], [9.409, 10.794, 22.342], [6.682, 7.056, 17.03], [9.411, 3.794, 22.342], [1.572, 9.044, 21.238], [6.619, 8.946, 19.149], [0.205, 5.542, 22.709], [2.685, 7.294, 20.954], [9.129, 3.57, 17.338], [5.406, 7.296, 20.76], [8.264, 2.046, 22.77], [3.013, 5.544, 22.768], [7.933, 7.298, 20.958], [9.108, 0.709, 18.195], [0.175, 3.984, 18.576], [2.799, 5.93, 17.427], [0.204, 9.045, 22.712], [1.186, 7.024, 16.955], [5.405, 10.795, 20.761], [0.519, 10.801, 18.392], [0.706, 1.742, 16.701], [0.077, 7.357, 18.582], [0.158, 3.794, 20.754], [5.453, 2.044, 22.717], [2.687, 3.795, 20.953], [8.264, 9.047, 22.77], [4.159, 3.793, 22.344], [6.226, 4.006, 16.763], [6.822, 2.046, 21.246], [3.012, 2.045, 22.767], [3.77, 5.511, 15.755], [9.212, 10.381, 14.887], [6.824, 5.545, 21.244], [9.401, 5.692, 18.581], [5.464, 7.212, 18.639], [5.059, 4.34, 15.01], [0.156, 10.793, 20.755], [6.768, 5.43, 19.053], [0.156, 7.295, 20.755], [8.265, 5.547, 22.769], [7.771, 8.53, 16.265], [6.82, 9.046, 21.247], [1.574, 5.543, 21.238], [4.1, 3.586, 13.45], [7.973, 5.228, 17.215], [2.484, 2.472, 13.643], [8.871, 6.208, 15.665], [4.156, 10.794, 22.345], [1.221, 9.029, 19.087], [9.209, 8.43, 17.648], [3.809, 7.737, 17.756], [8.121, 6.322, 13.747], [1.573, 2.045, 21.238], [9.409, 7.295, 22.341], [6.52, 5.307, 14.22], [5.453, 5.544, 22.714], [7.539, 8.141, 14.362], [4.156, 7.293, 22.344], [5.408, 3.794, 20.76], [7.228, 10.773, 18.534], [4.278, 5.44, 18.721], [1.612, 0.658, 14.115], [3.011, 9.044, 22.766], [3.834, 2.739, 18.252], [0.204, 2.045, 22.709], [6.628, 2.095, 19.087], [1.398, 5.634, 19.139], [1.191, 2.135, 19.1], [5.457, 3.766, 18.667], [2.684, 10.795, 20.954], [7.933, 10.796, 20.958], [5.452, 9.044, 22.719], [4.092, 3.617, 11.409], [1.467, 5.896, 12.37], [1.326, 3.996, 14.275], [2.538, 9.018, 17.426], [0.494, 8.21, 14.126], [9.309, 1.876, 16.533], [1.752, 4.015, 17.264], [3.371, 2.338, 15.564], [2.479, 2.157, 17.143], [0.12, 8.168, 12.16], [0.25, 6.735, 15.401], [0.846, 9.692, 16.408], [0.415, 9.901, 14.694], [2.665, 10.946, 17.685], [8.216, 9.48, 13.263], [7.271, 5.901, 11.617], [6.854, 10.222, 16.718]]}, "run_times": ["melt and quench of 2 cells with the learned potential PET-MAD, 64 runs (161 atoms): 2,930 to 5,419 s each on 4 vCPUs (AMD EPYC, Intel Xeon).", "r²SCAN relaxation, 127 runs (161 atoms): 95 to 744 s each on 16 vCPUs (AMD EPYC, Intel Xeon).", "HSE06 single point, 4 runs (161 atoms): 447 to 603 s each on 16 vCPUs (AMD EPYC, Intel Xeon)."]}